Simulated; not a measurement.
{"formula": "BaAgSF", "space_group": "P4/nmm", "property": "point defect", "of": {"defect": "S on F's site"}, "method": {"name": "HSE06 supercell at one k-point, with the atoms held where r²SCAN left them after a search in PBEsol, and corrected for its size", "program": "VASP 6.6.1, with our DFT code for the band gap and the permittivities, and pydefect 0.10.1 for the correction", "known_error": "This sort of defect wasn't checked systematically, but donors' levels deeper than 0.1 eV were 0.3 eV from measured ones on average, and anion vacancies' 0.5 eV; it binds localised holes less deeply than our study in r²SCAN, by up to 2 eV in the widest gaps."}, "notes": ["Charges from +1 to −1 were calculated, in a supercell of 48 atoms whose images lie 9.5 Å apart. There, at one mean-value k-point, away from Γ, VASP relaxed eight defect structures with PBEsol, and then, with r²SCAN, the best at each charge that the defect held. A relaxation stops, often at its first step in the second functional, once it is predicted to gain under 4 meV more in the first or 8 meV in the second, and that gain is counted. One that runs out of steps may have up to 50 meV left. The size correction (after Kumagai and Oba) uses a static permittivity of 12.3 to 17.7 by axis.", "Only the nearest neighbours are listed, so longer bonds may be left out.", "The remaining notes are on the crystal's structure and ground state.", "r²SCAN puts Cu's and Ag's filled d levels too high, so such a compound's gap is typically 0.6 to 1.1 eV too narrow, and can close."], "caution": "Some of these results are doubtful; see the notes after them.", "structure": {"origin_choice": 2, "cell": {"a": 4.245, "c": 9.37}, "sites": [["Ag", "2a", 0.75, 0.25, 0], ["Ba", "2c", 0.25, 0.25, 0.3339], ["S", "2c", 0.25, 0.25, 0.8239], ["F", "2b", 0.75, 0.25, 0.5]], "relaxed_in": "r²SCAN", "starting_structure": "a calculated one from the Materials Project"}, "values": {"host_band_gap_eV": 2.52, "stable_charges": [0, -1], "further_charges_may_be_stable": true, "transition_levels": [{"charges": "0/-1", "above_valence_band_eV": 0.49, "below_conduction_band_eV": 2.04}]}, "ground_state": {"method": "r²SCAN", "program": "our DFT code", "energy_above_hull_meV_per_atom": 0, "magnetic_order": "none"}, "notes_on_the_results": {"notes": ["VASP then ran HSE06 on two of the defect's structures and on the perfect cell, with the atoms held. Those are the states that were stable in r²SCAN or might become so, and the hybrid hasn't tested any other charge. The valence-band top is the perfect cell's highest level, moved by r²SCAN's step from its k-point to the true top, and the gap of 2.5 eV is HSE06's by our DFT code.", "As the Fermi level rises through the gap, the defect's charge goes from 0 to −1. (0/−1) lies 0.49 eV above the valence-band top and 2.04 eV below the conduction-band bottom. No positive state was found to be stable in the gap (but no starting structure put a second hole into the first one's distortion).", "Counting from the valence-band top, the study from r²SCAN's energies, in the same gap, has (0/−1) at 0.75 eV. That study's energy at a charge of 0 isn't plain r²SCAN's, whose self-interaction tends to spread a carrier. The trapped hole's energy is taken from its orbital, as calculated in the same structure without that carrier.", "At a charge of −1, it has 4 Ba at 2.79 to 2.83 Å and 4 F at 3.12 to 3.16 Å, where F had 4 Ba at 2.63 Å and 4 F at 3.00 Å. At a charge of 0, with one unpaired electron and 50% of the atoms' spin on one S, it has 4 Ba at 2.85 to 2.88 Å and 4 F at 3.05 to 3.18 Å, where F had 4 Ba at 2.63 Å and 4 F at 3.00 Å.", "With self-interaction taken out, the study in r²SCAN traps a hole 0.75 eV from the valence-band top, at a charge of 0. Methods can differ by half an eV or more on such a carrier, even on one structure.", "HSE06 often makes so wide a gap too narrow, by a few tenths of an eV or, in the widest, by over 2 eV, so levels may lie further from one edge or both than is given, and one just inside the true gap may be missed."]}, "run_times": {"this_property": ["Our DFT code, r²SCAN single point (8 atoms, 64 k-points): 4 s on 4 vCPUs (Intel Xeon 6975P-C).", "Our DFT code, HSE06 single point (8 atoms, 64 k-points): 10 s on 16 vCPUs (AMD EPYC).", "Our DFT code, r²SCAN single point with band energies (8 atoms, 147 k-points, bands at 4 k-points): 12 s on 4 vCPUs (Intel Xeon Platinum 8259CL).", "Our DFT code, r²SCAN DFPT Γ-point phonons, permittivity and Born charges with their ground state (8 atoms, 100 k-points, further k-points of its own for the field's response): 27 s on 16 vCPUs (AMD EPYC).", "pydefect, finite-size charge corrections, 15 runs: 2 to 5 s each on 4 vCPUs, summing to 40 s.", "Its runs, timed or not, include those on the perfect crystal, and the semilocal search for the defect's structures."]}}